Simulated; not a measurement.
{"material": "amorphous La₆₄Mg₂₉Si₇ oxide", "nominal_atomic_percent": {"La": 26.78, "Mg": 12.13, "O": 58.16, "Si": 2.93}, "how_its_cells_were_made": "The learned potential PET-MAD-S 1.6 cooled 6 melts of about 100 atoms (starting temperature 3700 to 4100 K) at 81 to 90 K/ps, with its pressure corrected to DFT's, to 45% of their starting temperature, and then to 300 K in a few ps. VASP, in r²SCAN+rVV10 without spin, then relaxed each glass's atoms and volume at 0 K. Springs kept the hot anions from pairing. So fast a quench leaves more disorder than a real glass has, and the composition may really crystallise or unmix.", "cell": "Number 4 of 6. One cell's values scatter about the glass's.", "atoms_in_the_cell": {"La": 26, "Mg": 12, "O": 57, "Si": 3}, "structure": {"method": "A learned potential's quench, last relaxed in r²SCAN+rVV10 by our DFT code.", "cubic_cell_side_angstrom": 11.408, "positions_angstrom": {"La": [[10.32, 10.14, 9.72], [5.68, 5.83, 10.82], [6.69, 9.65, 5.1], [10.05, 9.38, 5.93], [2.9, 2.14, 2.59], [4.5, 2.25, 10.48], [10.39, 4.31, 2.61], [1.33, 8.06, 0.32], [8.27, 2.16, 5.31], [1.18, 7.73, 8.02], [4.42, 10.26, 1.03], [2.36, 11.13, 8.37], [6.26, 3.94, 2.4], [8.12, 7.46, 2.52], [6.38, 10.33, 8.54], [3.27, 9.97, 4.66], [7.65, 1.06, 0.25], [4.14, 6.88, 2.47], [0.52, 1.27, 5.22], [10.9, 4.59, 6.51], [8.67, 3.62, 10.05], [8.66, 6.96, 8.3], [4.3, 6.94, 6.21], [9.68, 11.29, 2.83], [4.07, 2.61, 6.17], [0.15, 1.52, 0.21]], "Mg": [[7.28, 1.67, 7.91], [2.54, 4.48, 0.54], [3.94, 8.56, 9.81], [1.07, 10.37, 2.49], [1.13, 7.71, 4.25], [1.49, 2.93, 8.66], [3.24, 5.23, 8.66], [5.87, 0.95, 3.09], [6.36, 4.59, 7.21], [10.56, 1.73, 8.62], [9.91, 6.78, 11.26], [0.28, 5.04, 9.92]], "O": [[6.19, 5.53, 5.4], [2.21, 8.1, 5.87], [4.95, 8.11, 4.21], [4.93, 2.46, 3.85], [3.07, 5.77, 4.27], [5.1, 9.3, 6.84], [7.87, 10.17, 10.7], [8.15, 7.54, 11.27], [2.11, 8.39, 2.64], [0.5, 5.69, 4.49], [9.46, 1.01, 10.21], [8.97, 2.6, 7.86], [9.76, 0.33, 5.12], [6.52, 9.1, 1.24], [4.17, 4.46, 1.7], [8.63, 9.51, 3.59], [10.31, 3.18, 4.72], [2.84, 11.16, 2.45], [3.56, 7.13, 8.53], [1.33, 4.99, 8.26], [0.43, 1.11, 2.79], [3.21, 2.01, 8.5], [2.02, 3.37, 4.84], [2.01, 9.16, 9.74], [0.36, 2.39, 7.19], [5.3, 10.72, 3.73], [8.07, 7.41, 5.16], [9.81, 5.51, 9.79], [11.24, 10.37, 0.9], [7.76, 1.4, 2.99], [0.17, 9.95, 7.55], [6.66, 3.56, 0.07], [2.72, 0.45, 5.92], [8.6, 9.24, 7.98], [0.61, 0.55, 9.49], [3.83, 4.52, 10.33], [11.32, 3.16, 9.88], [1.21, 5.82, 11.37], [4.32, 10.66, 10.0], [4.34, 4.68, 7.19], [7.18, 0.13, 6.66], [6.05, 8.33, 10.03], [2.38, 2.44, 0.36], [3.79, 7.9, 0.29], [9.57, 2.82, 0.96], [0.29, 9.71, 4.21], [10.58, 7.06, 6.95], [1.49, 4.31, 2.49], [6.32, 6.17, 1.73], [7.0, 5.27, 8.97], [10.04, 6.45, 1.74], [5.32, 1.07, 1.17], [8.23, 5.12, 3.74], [8.47, 5.09, 6.46], [6.55, 1.28, 9.61], [10.9, 7.95, 10.07], [6.35, 2.76, 6.65]], "Si": [[7.76, 5.81, 5.17], [7.14, 8.79, 11.17], [1.82, 4.8, 4.04]]}}, "density": {"method": "The volume that VASP's r²SCAN+rVV10 gave after the learned potential's quench.", "known_error": "It was 4% from the measured density (root mean square) in 45 oxide glasses and dense films.", "g_per_cm3": 5.48}, "thermal_conductivity": {"method": "Calculated by the harmonic theory of Allen and Feldman, in r²SCAN+rVV10 without spin, by our plane-wave PAW DFT code. That relaxed the cell's atoms again at its volume, to 0.003 eV/Å, and found its force constants by perturbation theory, at 500 eV and Γ. They were interpolated to 4×4×4 wavevectors, with the long-ranged forces of the Born charges. A mode's diffusivity sums its couplings to the others by the heat flux, and we gave that sum's delta function a Gaussian's standard deviation of 0.94 meV, which is four spacings of the lower half of the modes. The modes have Bose–Einstein statistics, and the structure is frozen at every temperature. Anharmonicity, the long free paths of sound waves, any electrons' heat and a film's interfaces are left out.", "known_error": "It usually reads low, and it failed its check on films. For about 55 bulk oxide glasses at room temperature, it gave a median 0.8 of the measured value, and 0.65 to 1.1 for eight in ten. About a quarter of those were measured as diffusivities, which we multiplied by our own heat capacities. For 19 oxide and nitride films the median was 0.8 too, but that range was 0.5 to 1.6, and it predicted the changes between one laboratory's films no better than assuming none. In–Zn and In–Ga–Zn oxides read 0.45 to 0.75, and no oxide of Hf or Zr could be checked. Other temperatures are nearly unchecked, and the cold values can be much lower still, as Si₃N₄'s was at 100 K.", "cautions": ["Some of these results are doubtful; see the notes after them."], "at_300_k_w_per_m_k": 0.801, "along_x_y_and_z_at_300_k_w_per_m_k": [0.817, 0.81, 0.777], "by_temperature_w_per_m_k": {"100 K": 0.44, "150 K": 0.592, "200 K": 0.692, "250 K": 0.758, "300 K": 0.801, "400 K": 0.852, "500 K": 0.878, "600 K": 0.894}, "notes_on_the_results": {"cautions": ["In this cell, some interpolated modes away from Γ are imaginary, and are left out."]}}, "dielectric_response": {"method": "Perturbation theory in r²SCAN+rVV10 by our DFT code, on a shifted 2×2×2 mesh, with the ions' part from the harmonic modes at Γ. One soft mode can dominate that part in a cell.", "known_error": "These weren't themselves checked against measurements. In 356 oxide cells both constants were a median 2% above those of a method in VASP, whose static constant erred by about 25% against measured oxides. That one was 1.6 to 1.8 times too high for five of nine films with much La or Zr, and only 0.4 to 0.6 of the four highest measured constants, those of Nb₂O₅, SrTa₂O₆, LaLuO₃ and a bismuth borate.", "electronic_dielectric_constant": 3.94, "static_dielectric_constant": 21.8, "mean_born_charges_e": {"La": 4.01, "Mg": 1.95, "O": -2.4, "Si": 3.01}}, "run_times": ["r²SCAN+rVV10 relaxation, perturbation theory with a field and Allen–Feldman sums in our DFT code (98 atoms): 623 s on 16 vCPUs (AMD EPYC)."]}